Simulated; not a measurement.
{"formula": "NiV4S8", "space_group": "P6_3/mmc", "property": "magnetic ground state among collinear orders", "method": {"name": "r²SCAN", "program": "dft", "known_error": "On metals of V to Ni other than oxides and halides in our tests, it told rightly whether a magnet has a net moment or is an antiferromagnet in 82 of 96, made strong magnets' net moments 14% too large on average, and gave moments to 13 of 22 that have no magnetic order. Its competing phases and elements may have used any of our builds. Put on one zero, their energies agreed within 0.13 meV per atom in nine of ten, but about one magnetic run in fifty ended in another state."}, "notes": ["The moments are spins alone, and a site's is that within a sphere whose radius is about 0.4 of its atom's shortest bond.", "A label such as V1 counts that element's sites, in the structure's order.", "Plain r²SCAN's moments in the antiferromagnetic metals that we tested were about right where the measured ones are large, but 1 to 2 μB too high where those are about 2 μB or less. Plain r²SCAN also gives moments, small or large, to many metals that have no magnetic order."], "caution": "Some of these results are doubtful; see the notes after them.", "values": {"magnetic_order": "antiferromagnetic", "kind_of_order_is_decided_in_this_method": false, "net_moment_μB_per_formula_unit": 0.0, "site_moments_μB": {"Ni": [1.23, -1.23], "V1": [0.79, -0.79], "V2": [0.97, -0.97, 0.61, -0.61], "S1": [0.06, -0.06]}, "list_of_orders": [{"order": "parallel spins (0.7 μB on only 1/4 of the V)", "energy_meV_per_magnetic_atom": 0}, {"order": "spins opposed in none of the Ni–V1 pairs at 2.95 Å, 2/3 of the V2–V2 pairs at 3.03 Å, 2/3 of the V1–V2 pairs at 3.19 Å and 2/3 of the Ni–V2 pairs at 4.35 Å (0.2 to 0.7 μB on V)", "energy_meV_per_magnetic_atom": 5.5}, {"order": "parallel spins on Ni and V1 with the smaller V1 opposed (0.4 to 0.7 μB on only 1/4 of the V)", "energy_meV_per_magnetic_atom": 6.8}, {"order": "the ground state's order (spins opposed in none of the Ni–V1 pairs at 2.95 Å, none of the V2–V2 pairs at 3.03 Å, 1/3 of the V1–V2 pairs at 3.19 Å and 1/3 of the Ni–V2 pairs at 4.35 Å)", "energy_meV_per_magnetic_atom": 11.2}, {"order": "spins opposed in all of the Ni–V1 pairs at 2.95 Å, 2/3 of the V2–V2 pairs at 3.03 Å, 1/3 of the V1–V2 pairs at 3.19 Å and 2/3 of the Ni–V2 pairs at 4.35 Å (0.3 to 0.7 μB on V)", "energy_meV_per_magnetic_atom": 14.0}]}, "structure": {"cell": {"a": 6.41, "c": 11.897}, "sites": [["Ni", "2a", 0, 0, 0], ["V", "2b", 0, 0, 0.25], ["V", "6h", 0.4964, 0.9928, 0.25], ["S", "4f", "1/3", "2/3", 0.1259], ["S", "12k", 0.1663, 0.3326, 0.6267]], "relaxed_in": "r²SCAN", "starting_structure": "a guess, made by putting other elements into another crystal's structure, and relaxing or resizing it with learned potentials"}, "ground_state": {"method": "r²SCAN", "program": "dft", "energy_above_hull_meV_per_atom": 39}, "notes_on_the_results": {"notes": ["By their coarse meshes of k-points, the list's energies can be several meV off.", "Another structure of this formula, one from the Materials Project in space group C2/m, lies 17 meV per atom below the crystal.", "The magnetic order is undecided, since the lowest states are too close to rank with confidence. One of them has a net moment of 1.3 μB per formula unit, and the values are for another. Spins are parallel out to 3.14 Å, and opposed in 1/3 of the V1–V2 pairs at 3.21 Å and in 2/3 of the V2–V2 pairs at 3.27 Å.", "This is the lowest state found from 12 collinear starts. The list's distances and energies, per Ni or V atom, are from rougher runs with fewer k-points, on the structure relaxed from parallel spins. With the two compared states relaxed and with the full k-points, this state lies 4.1 meV per Ni or V atom below parallel spins. The list leaves out further states, from +13.0 up.", "In its magnetic order, a distortion shifts atoms by up to 0.04 Å, which is averaged out in the structure that is given. Before that averaging, 1/3 of V2 has 6 S (2 at 2.35 and 4 at 2.38 Å) and 2/3 has 6 S (2 at 2.33, 2 at 2.36 and 2 at 2.39 Å).", "The ground state's bands, in r²SCAN, touch or overlap only slightly, and that functional can close a real gap."]}}